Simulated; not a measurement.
{"formula": "GaMo4S8", "space_group": "F-43m", "property": "relaxed structure and ground state", "method": {"name": "r²SCAN", "program": "dft", "in_general": "The crystal is relaxed with density functional theory in a plane-wave PAW code, using r²SCAN, a meta-GGA functional, with spin. DFT starts from a learned potential's guess (PET-MAD or PET-OMat) where that lies near the starting structure, and from the starting structure too where the guess goes far. A few collinear magnetic orders are tried wherever a moment survives, and the relaxation keeps the starting symmetry unless such an order lowers it. All this is at 0 K, for perfectly ordered crystals, without zero-point energy, spin–orbit coupling, a Hubbard U or long-range dispersion forces."}, "caution": "Some of these results are doubtful; see the notes after them.", "structure": {"cell": {"a": 9.79}, "sites": [["Ga", "4a", 0, 0, 0], ["Mo", "16e", 0.3984, 0.3984, 0.3984], ["S", "16e", 0.135, 0.135, 0.135], ["S", "16e", 0.6331, 0.6331, 0.6331]], "relaxed_in": "r²SCAN", "starting_structure": "a measured one from the Crystallography Open Database", "before_relaxation": {"space_group": "F-43m", "cell": {"a": 9.74}, "sites": [["Ga", "4a", 0, 0, 0], ["Mo", "16e", 0.3974, 0.3974, 0.3974], ["S", "16e", 0.135, 0.135, 0.135], ["S", "16e", 0.6343, 0.6343, 0.6343]]}}, "values": {"volume_Å3_per_atom": 18.04, "density_g_per_cm3": 5.03, "formation_energy_eV_per_atom": -0.926, "cohesive_energy_eV_per_atom": 4.69, "band_gap_eV": 0.21, "least_direct_gap_eV": 0.26, "magnetic_order": "ferromagnetic", "net_spin_moment_μB_per_formula_unit": 1.0, "largest_atomic_spin_moment_μB": 0.18}, "measured": ["Measured at an unlisted temperature: a = 9.740 Å (Journal of Solid State Chemistry, 1984; COD 1008242). The relaxed volume is 1.6% larger. In the measured cell, the relaxed fractional coordinates put every atom within 0.02 Å of its measured place."], "notes_on_the_results": {"notes": ["Relaxed GaMo₄S₈: space group F-43m, 13 atoms in the primitive cell, 18.04 Å³ per atom, 5.03 g/cm³", "Neighbours: Ga has 4 S at 2.29 Å [GaS₄ tetrahedron]. Mo has 6 S (3 at 2.34 and 3 at 2.62 Å) and 3 Mo at 2.81 Å [MoS₆ octahedron, uneven bonds, angles 75 to 104°]. S1 has 1 Ga at 2.29 Å and 3 Mo at 2.62 Å. S2 has 3 Mo at 2.34 Å.", "Formation energy: −0.926 eV per atom, from α-Ga (space group Cmce), bcc Mo (space group Im-3m) and orthorhombic S₈ (space group Fddd).", "Magnetism: undecided, since the lowest states are too close to rank with confidence. One has opposed spins and no net moment, and the results here are for another, which is ferromagnetic, with a net moment of 1.00 μB per formula unit (μ₀M = 0.050 T). The moments within atomic spheres, whose radii are about 0.4 of each atom's shortest bond and so grow with it, are Mo 0.17 μB.", "This is the lowest state found from 20 collinear starts. On one structure close to the final one, rougher runs with fewer k-points give the states these energies in meV per Mo, by the share of Mo–Mo pairs that are opposed: parallel, 0; 3/5 at 4.10 Å, +0.7; 4/5 at 4.10 Å (0.2 μB on only half of the Mo), +1.7. With each relaxed and with the full k-points, the best other state lies 0.7 meV per Mo higher. In the rougher runs, an opposed order at +0.7 meV per Mo has a gap in r²SCAN that is 0.09 eV wider than parallel spins'.", "The starting symmetry leaves electrons in a partly filled degenerate level, so strains that split it were tried too, and led to this state.", "Parallel spins gain 17.6 meV per Mo on leaving the crystal's symmetry, under which the electrons share a degenerate level's orbitals equally. That comes from filling some of those orbitals rather than others, together with the distortion, and mostly from the filling if the atoms hardly move.", "That distortion strains the crystal by up to 0.8% and shifts atoms by up to 0.04 Å, which is averaged out in the structure above. Before that averaging, half of Mo has 6 S (2 at 2.33, 1 at 2.35 and 3 at 2.61 Å) and half has 6 S at 2.34 to 2.64 Å.", "Band gap (r²SCAN): 0.21 eV, indirect, from X to Γ. Both edges belong to the minority spin. The least direct gap within one spin is 0.26 eV, at W."]}, "run_times": {"this_calculation": ["r²SCAN single point, 23 runs: from 7 s (13 atoms, 5×5×5 k-mesh, light settings) to 49 s (26 atoms, 72 k-points, spin-polarised, light settings) on 4 vCPUs, summing to 9.1 min.", "r²SCAN single point, 5 runs (spin-polarised, light settings): from 14 s (26 atoms, 108 k-points) to 17 s (26 atoms, 72 k-points) on 16 vCPUs (AMD EPYC), summing to 78 s.", "r²SCAN relaxation, 2 runs (13 atoms, spin-polarised): 14 s (6×6×6 k-mesh, 5 steps) and 54 s (200 k-points, 11 steps) on 16 vCPUs (AMD EPYC).", "r²SCAN relaxation (13 atoms, 192 k-points, spin-polarised, 2 steps): 29 s on 4 vCPUs (AMD EPYC 9R45).", "r²SCAN single point with band energies (13 atoms, 192 k-points, bands at 95 k-points, spin-polarised): 4 s on one H100 GPU.", "r²SCAN single point with band energies (13 atoms, 192 k-points, bands at 13 k-points, spin-polarised): 1.8 min on 4 vCPUs (AMD EPYC 7R43).", "Together these used 84 vCPU-minutes and 4 s of an H100."]}}